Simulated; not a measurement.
{"formula": "Y2PdPt", "space_group": "P2_1/m", "property": "relaxed structure and formation energy", "method": {"name": "r²SCAN", "program": "our DFT code", "known_error": "On alloys and other crystals with few anions or none in our tests, it missed measured formation enthalpies by 0.05 eV per atom and volumes by 1.5% on average. Its competing phases and elements may have used any of our builds. Put on one zero, their energies agreed within 0.13 meV per atom in nine of ten, but about one magnetic run in fifty ended in another state."}, "notes": ["A learned potential took the relaxation's first steps, and DFT finished it. No distortion of lower symmetry was looked for, except any that an order of spins or orbitals brings, so the crystal may be unstable against one.", "The values with spin–orbit coupling rest on a further run, with no atom moved. All the others leave it out. In our tests on six compounds, our DFT code and VASP differed by 0.01 eV per atom on average in the coupling's effect on the formation energy.", "The hull is built from a list of measured and predicted phases of these elements, in the same method. Most of those were relaxed by a learned potential and then loosely by DFT, which in a few left the potential's cell as it was.", "In our tests the cohesive energies of 22 transition metals missed by 0.4 eV per atom on average, and a compound carries its elements' errors in proportion.", "The states at the Fermi level are averaged over about 0.1 eV.", "A label such as Y1 counts that element's sites, in the structure's order.", "The formation energy is relative to hcp Y (ferromagnetic in r²SCAN, unlike the real metal; the moments lower that metal by about 40 meV per Y atom), fcc Pd (ferromagnetic in r²SCAN, unlike the real metal; the moments lower that metal by about 10 meV per Pd atom) and fcc Pt."], "values": {"formation_energy_eV_per_atom": -1.143, "energy_above_hull_meV_per_atom": 1, "cohesive_energy_eV_per_atom": 5.65, "band_gap_eV": 0.0, "states_at_fermi_level_per_eV_per_atom": 0.6, "unenhanced_sommerfeld_coefficient_mJ_per_K2_per_mol_of_atoms": 1.41, "density_g_per_cm3": 8.98, "volume_Å3_per_atom": 22.16, "magnetic_order": "none", "formation_energy_with_spin_orbit_eV_per_atom": -1.127, "band_gap_with_spin_orbit_eV": 0.0, "states_at_fermi_level_with_spin_orbit_per_eV_per_atom": 0.58, "dimensions_of_bonding": 3, "is_polar": false, "nearest_neighbours_Å": {"Y–Pt": 2.86, "Pd–Pd": 2.87, "Y–Pd": 2.92}, "neighbours": {"Y1": "4 Pt (1 at 2.86, 2 at 2.97 and 1 at 3.00 Å), 3 Pd (1 at 3.01 and 2 at 3.02 Å) and 8 Y at 3.65 to 3.78 Å", "Y2": "4 Pd (1 at 2.92 and 3 at 3.01 Å), 3 Pt (2 at 2.95 and 1 at 3.00 Å) and 8 Y at 3.65 to 3.82 Å", "Pd": "2 Pd at 2.87 Å and 7 Y (1 at 2.92, 4 at 3.01 and 2 at 3.02 Å)", "Pt": "7 Y at 2.86 to 3.00 Å and 2 Pt at 2.93 Å"}, "shortest_distances_of_other_pairs_Å": {"Pd–Pt": 3.64}, "lowest_mixture_of_other_formulas": [{"formula": "Y3Pd2Pt", "space_group": "P2_1/m", "share_of_atoms": 0.6, "formation_energy_eV_per_atom": -1.073, "structure_is_by_analogy": true}, {"formula": "Y4PdPt3", "space_group": "Pm", "share_of_atoms": 0.4, "formation_energy_eV_per_atom": -1.251, "structure_is_from": "OQMD"}], "energy_above_that_mixture_meV_per_atom": 1}, "structure": {"cell": {"a": 5.553, "b": 4.543, "c": 7.028, "beta": 89.98}, "sites": [["Y", "2e", 0.143, 0.25, 0.1786], ["Y", "2e", 0.3592, 0.25, 0.6881], ["Pd", "2e", 0.8505, 0.25, 0.539], ["Pt", "2e", 0.6566, 0.25, 0.044]], "relaxed_in": "r²SCAN", "before_relaxation": {"source": "a calculated one from the Open Quantum Materials Database", "space_group": "P2_1/m", "cell": {"a": 5.592, "b": 4.567, "c": 7.028, "beta": 90.08}, "sites": [["Y", "2e", 0.1424, 0.25, 0.1781], ["Y", "2e", 0.3573, 0.25, 0.6876], ["Pd", "2e", 0.8484, 0.25, 0.5406], ["Pt", "2e", 0.6563, 0.25, 0.0432]]}}, "notes_on_the_results": {"notes": ["Another structure of this formula, one built by analogy with a form of Dy₂PdPt, in space group Pmc2_1, lies 4 meV per atom below the crystal, which counts as a tie, and has nearly the same volume.", "No lower state came from starting with parallel or opposed spins."]}, "run_times": {"relaxation_and_ground_state": ["The learned potential PET-MAD, first guess at the structure, which DFT may not use (8 atoms): 13 s on 4 vCPUs (Intel Xeon).", "Our DFT code, r²SCAN single point, 10 runs (8 atoms): from 11 s (180 k-points, light settings) to 68 s (180 k-points, spin-polarised, light settings) on 4 vCPUs (Intel Xeon), summing to 5.8 min.", "Our DFT code, r²SCAN single point, 3 runs: from 6 s (8 atoms, 480 k-points) to 14 s (16 atoms, 100 k-points, spin-polarised, light settings) on 16 vCPUs (AMD EPYC), summing to 31 s.", "Our DFT code, r²SCAN relaxation (8 atoms, 224 k-points, 6 steps): 15 s on 16 vCPUs (Intel Xeon).", "Our DFT code, r²SCAN single point with band energies (8 atoms, 240 k-points, bands at 366 k-points): 13 s on 16 vCPUs (AMD EPYC).", "Our DFT code, r²SCAN single point with density of states (8 atoms, 96 k-points, 768-point k-mesh for the density of states): 8 s on 16 vCPUs (AMD EPYC).", "Our DFT code, r²SCAN+SOC single point with density of states (8 atoms, 96 k-points, 768-point k-mesh for the density of states): 21 s on 16 vCPUs (AMD EPYC).", "Together these used 48 vCPU-minutes."]}}